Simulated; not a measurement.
{"formula": "Mg14CrAl", "space_group": "Amm2", "property": "Bader charges", "method": {"name": "r²SCAN, with Bader's analysis of the density", "program": "our DFT code", "known_error": "In our tests on over 100 crystals, our DFT code's and VASP's mean charges of an element differed by 0.01 e in the median, and by about 0.3 e at most, in perchlorates, where our DFT code's match a calculation with all the electrons."}, "notes": ["A Bader charge is not an oxidation state: in a salt it's usually smaller, and in an alloy it also counts how the atoms share the space.", "Our own script averages the atoms' charges, and gives any maximum of the density on a bond between two like atoms of a non-metal or metalloid to those atoms.", "Electrons between the atoms, as in an electride, count as an atom's unless the density has a maximum there.", "The remaining notes are on the crystal's structure and ground state.", "r²SCAN puts the magnetic metals Cr, Fe and Co too low in energy beside many of their compounds, so one that has been made can seem unstable, most of all where that element is among its competing phases.", "A non-collinear magnetic order, of which none was calculated, may be lower.", "r²SCAN can give a metal moments that are too large, or that the real one lacks, and can choose the wrong order."], "caution": "Some of these results are doubtful; see the notes after them.", "values": {"mean_charges_e": {"Mg": null, "Cr": -3.14, "Al": -3.41}, "mean_basin_volumes_Å3": {"Mg": 13.0, "Cr": 50.1, "Al": 52.7}, "electrons_outside_the_atoms_per_formula_unit": null}, "structure": {"cell": {"a": 10.163, "b": 6.212, "c": 10.898}, "sites": [["Mg", "2a", 0, 0, 0.0002], ["Mg", "2a", 0, 0, 0.5], ["Mg", "4c", 0.2522, 0, 0.1651], ["Mg", "4c", 0.2523, 0, 0.6644], ["Mg", "4d", 0, 0.2502, 0.7516], ["Mg", "4e", 0.5, 0.249, 0.748], ["Mg", "8f", 0.259, 0.249, 0.4176], ["Cr", "2b", 0.5, 0, 0.5013], ["Al", "2b", 0.5, 0, 0.0018]], "relaxed_in": "r²SCAN", "starting_structure": "a calculated one from the Alexandria database"}, "ground_state": {"method": "r²SCAN", "program": "our DFT code", "energy_above_hull_meV_per_atom": 67, "magnetic_order": "antiferromagnetic"}, "notes_on_the_results": {"notes": ["The density has maxima away from the nuclei, whose 6.07 electrons per formula unit belong to no atom.", "Some are so faint that a small change of the density could remove them. Mg has +0.90 e with them and about +0.47 without, so its charge is not settled.", "The basins leave out 17% of the cell, where the density is under 0.001 electrons per bohr³ or belongs to no atom.", "The remaining notes are on the crystal's structure and ground state.", "In its magnetic order, a distortion strains the crystal by up to 0.2%, which is averaged out in the structure that is given."]}, "run_times": {"this_property": ["Our DFT code, r²SCAN single point with Bader charges (32 atoms, 378 k-points, spin-polarised): 14 min on 16 vCPUs (Intel Xeon)."]}}